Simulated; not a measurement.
{"formula": "Sn3N4", "space_group": "Fd-3m", "property": "the band gap in LAK, TASK, mTASK or HLE17, semilocal stand-ins for a hybrid", "method": {"name": "a meta-GGA made for gaps, starting from the crystal as relaxed in r²SCAN", "program": "VASP 6.6.1", "settings": {"functional": "mTASK"}, "run_in": "mTASK", "in_general": "Each meta-GGA is self-consistent on the ground state's structure and magnetic order, without spin–orbit coupling. In our tests against measured gaps, mean errors for s–p semiconductors and wide-gap insulators were: TASK +0.1 and −0.5 eV, mTASK +0.4 and +0.5, LAK −0.2 and −2.4, HLE17 −0.3 and −1.7, and r²SCAN −0.6 and −2.5. All were low for oxides with empty d shells, and TASK averaged −0.7 in oxides and fluorides. VASP gives the levels, and our own scripts find the band edges. Any check in GPAW calls Libxc through a wrapper of our own for LAK and HLE17, and makes some of its PAW files afresh."}, "structure": {"origin_choice": 2, "cell": {"a": 9.037}, "sites": [["Sn", "8a", 0.125, 0.125, 0.125], ["Sn", "16d", 0.5, 0.5, 0.5], ["N", "32e", 0.259, 0.259, 0.259]], "relaxed_in": "r²SCAN", "starting_structure": "a calculated one from the Materials Project"}, "values": {"band_gap_in_mTASK_in_eV": 1.28, "excess_of_the_least_direct_gap_over_the_band_gap_in_mTASK_in_eV": 0}, "notes_on_the_results": {"notes": ["Band gap in mTASK, by VASP, on the structure that r²SCAN gave: 1.28 eV, direct, at Γ.", "Band gap in r²SCAN itself, by our DFT code in the ground state: 0.92 eV, direct, at Γ."]}, "run_times": {"this_calculation": ["VASP, mTASK ground state and band-edge search (14 atoms, 5×5×5 k-mesh): 87 s on 16 vCPUs (AMD EPYC)."]}}